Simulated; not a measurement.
{"formula": "La4BiSbS2", "space_group": "P2/m", "property": "electric field gradients and quadrupole couplings", "method": {"name": "r²SCAN+rVV10", "program": "dft", "known_error": "In our tests on 74 crystals, 83 quadrupole couplings of various elements lay typically 10% from the measured ones, and within 25% four times in five, though small ones can be far off."}, "notes": ["The gradients are for atoms at rest. Vzz is the tensor's principal value of largest size. A coupling is the size of eQVzz/h, for the isotope's tabulated quadrupole moment Q (Stone, IAEA, INDC(NDS)-0833, 2021, and for Bi arXiv:2503.19488). A site's number counts its element's sites in the structure's order. The gradients are calculated with harder PAW data than usual, which can change the gradients at elements other than Bi by about a tenth.", "Spin–orbit coupling is left out, which can move the gradients at and beside Bi and Sb. In our tests it moved some heavy elements' by next to nothing, and Bi's in Bi₂Se₃ by over half."], "caution": "Some of these results are doubtful; see the notes after them.", "values": {"sites": {"La1": {"Vzz_1e21_V_per_m2": 2.05, "asymmetry": 0.26, "isotope": "139La", "quadrupole_coupling_size_MHz": 10.2, "highest_NQR_line_MHz": 2.17}, "La2": {"Vzz_1e21_V_per_m2": 1.87, "asymmetry": 0.21, "isotope": "139La", "quadrupole_coupling_size_MHz": 9.32, "highest_NQR_line_MHz": 1.99}, "Bi": {"Vzz_1e21_V_per_m2": 3.29, "asymmetry": 0.09, "Vzz_axis": "at 52° to its shortest bond (to La)", "isotope": "209Bi", "quadrupole_coupling_size_MHz": 33.6, "highest_NQR_line_MHz": 5.6}, "Sb": {"Vzz_1e21_V_per_m2": 1.65, "asymmetry": 0.13, "isotope": "121Sb", "quadrupole_coupling_size_MHz": 21.7, "highest_NQR_line_MHz": 6.49}, "S1": {"Vzz_1e21_V_per_m2": -1.26, "asymmetry": 0.0, "isotope": "33S", "quadrupole_coupling_size_MHz": 2.11, "highest_NQR_line_MHz": 1.06}, "S2": {"Vzz_1e21_V_per_m2": -1.16, "asymmetry": 0.03, "isotope": "33S", "quadrupole_coupling_size_MHz": 1.94, "highest_NQR_line_MHz": 0.97}}}, "structure": {"cell": {"a": 7.6, "b": 4.41, "c": 7.644, "beta": 109.61}, "sites": [["La", "2m", 0.2718, 0, 0.7545], ["La", "2n", 0.2741, 0.5, 0.2607], ["Bi", "1a", 0, 0, 0], ["Sb", "1f", 0, 0.5, 0.5], ["S", "1e", 0.5, 0.5, 0], ["S", "1g", 0.5, 0, 0.5]], "relaxed_in": "r²SCAN+rVV10", "starting_structure": "a calculated one from the Alexandria database"}, "ground_state": {"method": "r²SCAN+rVV10", "program": "dft", "energy_above_hull_meV_per_atom": 53, "magnetic_order": "none"}, "notes_on_the_results": {"notes": ["By Löwdin's projections, Bi's p orbital along the axis of Vzz holds 1.27 electrons, and the two across it 1.26 each on average. These counts move charge from anions to cations, so they compare only between sites with like neighbours, and to about 0.03 electron. In our tests an imbalance of under 0.2 electron followed the gradient poorly.", "At La1, La2, Sb, S1 and S2, a coarser mesh of k-points may change the gradient by up to a quarter, or by 0.04 × 10²¹ V/m² where it is small."]}, "run_times": {"this_property": ["r²SCAN+rVV10 single point with electric field gradients, 2 runs (8 atoms, 800 eV cutoff): 47 s (768 k-points) and 1.8 min (1,760 k-points) on 16 vCPUs (AMD EPYC).", "r²SCAN+rVV10 single point (8 atoms, 384 k-points): 18 s on 16 vCPUs (AMD EPYC).", "Together these used 46 vCPU-minutes."]}}